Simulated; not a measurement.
{"formula": "NbAs", "space_group": "P-6m2", "property": "surface energy and work function", "of": {"face": "(1 0 -1 1)", "terminations": ["As, with Nb at 0.38 Å beneath it as cut", "Nb, with As at 0.38 Å beneath it as cut"]}, "method": {"name": "r²SCAN on a slab", "program": "dft", "known_error": "In our r²SCAN tests, work functions were 0.2 eV too low on average and up to 0.7 (37 faces of 16 crystals), and five elements' mean surface energies within 21% of measurement; compounds' are untested."}, "notes": ["The surface stress is rough: in our test on one face of a metal, it went from 0.8 to 1.9 N/m with the mesh and the thickness.", "The slab's two sides differ, so its energy and stress are their means, and any pair of numbers is in the order of the terminations.", "The slab is bare and stoichiometric. A learned potential (PET-OMat) chose its cut and starting positions, from which r²SCAN relaxed it, with its middle held. A reconstruction may have been missed, and no other thickness was tried."], "values": {"mean_surface_energy_J_per_m2": 1.92, "work_function_eV": [4.51, 3.66], "mean_tensile_surface_stress_averaged_over_directions_N_per_m": 2.0, "outer_atoms_move_out_from_slab_middle_A": [{"As": 0.08}, {"Nb": -0.19}]}, "structure": {"cell": {"a": 3.427, "c": 3.461}, "sites": [["Nb", "1a", 0, 0, 0], ["As", "1d", "1/3", "2/3", 0.5]], "relaxed_in": "r²SCAN", "starting_structure": "a calculated one from the Alexandria database", "slab": {"atoms": 14, "thickness_A": 15.8, "surface_cell": {"a": 3.43, "b": 4.87, "gamma": 69.4}}}, "ground_state": {"method": "r²SCAN", "program": "dft", "energy_above_hull_meV_per_atom": 6, "magnetic_order": "none"}, "notes_on_the_results": {"notes": ["The cut breaks 19.2 Nb–As (2.63 Å) and 19.2 Nb–Nb (3.43 to 3.46 Å) bonds per nm², for the two new faces together.", "The remaining notes are on the crystal's structure and ground state.", "The crystal lies 6 meV per atom above another structure of this formula, a measured one (COD 1537320) in space group I4_1md."]}, "run_times": {"this_property": ["The learned potential PET-OMat, first guess at the structure, which DFT may not use (2 atoms): 7 s on 4 vCPUs (Intel Xeon).", "The learned potential PET-OMat, screening and relaxations of candidate slabs, 3 runs (at most 112 atoms): from 13 s (1 face) to 47 s (12 faces) on 16 vCPUs, summing to 81 s.", "r²SCAN relaxation in a fixed cell, 3 runs (cell with vacuum): from 16 s (10 atoms, 121 k-points, 6 steps) to 37 s (16 atoms, 77 k-points, 6 steps) on 16 vCPUs (AMD EPYC), summing to 85 s.", "r²SCAN single point, 2 runs (cell with vacuum): 35 s (14 atoms, 256 k-points) and 35 s (16 atoms, 160 k-points) on 16 vCPUs (AMD EPYC).", "r²SCAN single point, 4 runs: from 40 s (2 atoms, 5,632 k-points) to 83 s (2 atoms, 7,424 k-points) on 4 vCPUs (AMD EPYC), summing to 3.6 min.", "Together these used 78 vCPU-minutes.", "These runs were for 3 cuts of its faces together."]}}